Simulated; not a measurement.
{"formula": "Rb5Li6B11O22", "space_group": "C2", "property": "relaxed structure and ground state", "method": {"name": "PBEsol", "program": "VASP 6.6.1", "in_general": "The crystal is relaxed with density functional theory in VASP, a plane-wave PAW code, using PBEsol, a GGA functional, with spin. DFT starts from a learned potential's guess (PET-MAD or PET-OMat) where that lies near the starting structure, and from the starting structure too where the guess goes far. A few collinear magnetic orders are tried wherever a moment survives, and the relaxation keeps the starting symmetry unless such an order lowers it. All this is at 0 K, for perfectly ordered crystals, without zero-point energy, spin–orbit coupling, a Hubbard U or long-range dispersion forces. VASP gives the energies, forces and stresses, and our own optimiser moves the atoms and the cell, with the stress corrected for the finite cutoff."}, "values": {"volume_Å3_per_atom": 12.42, "density_g_per_cm3": 2.86, "formation_energy_eV_per_atom": -2.389, "band_gap_eV": 4.39, "least_direct_gap_eV": 4.55, "magnetic_order": "none"}, "structure": {"cell": {"a": 11.663, "b": 7.138, "c": 13.759, "beta": 107.43}, "sites": [["Rb", "2a", 0, 0, 0], ["Rb", "4c", 0.1839, 0.1416, 0.7866], ["Rb", "4c", 0.1994, 0.3268, 0.4118], ["Li", "4c", 0.0802, 0.5209, 0.5941], ["Li", "4c", 0.2089, 0.3065, 0.0462], ["Li", "4c", 0.2252, 0.6711, 0.7676], ["B", "2b", 0, 0.1435, 0.5], ["B", "4c", 0.0055, 0.8505, 0.4094], ["B", "4c", 0.0122, 0.7097, 0.7652], ["B", "4c", 0.0483, 0.4118, 0.1641], ["B", "4c", 0.1465, 0.5543, 0.926], ["B", "4c", 0.1573, 0.9046, 0.3168], ["O", "2b", 0, 0.3323, 0.5], ["O", "2b", 0, 0.7433, 0.5], ["O", "4c", 0.0467, 0.0404, 0.5899], ["O", "4c", 0.0526, 0.5273, 0.2462], ["O", "4c", 0.0639, 0.4057, 0.9146], ["O", "4c", 0.0626, 0.7442, 0.6813], ["O", "4c", 0.0708, 0.8564, 0.2253], ["O", "4c", 0.1183, 0.7047, 0.8588], ["O", "4c", 0.131, 0.8746, 0.4078], ["O", "4c", 0.1409, 0.3078, 0.1585], ["O", "4c", 0.2362, 0.4773, 0.6823], ["O", "4c", 0.2487, 0.0503, 0.0004]], "relaxed_in": "PBEsol", "starting_structure": "a measured one from the Crystallography Open Database", "before_relaxation": {"space_group": "C2", "cell": {"a": 11.625, "b": 7.101, "c": 13.744, "beta": 106.87}, "sites": [["Rb", "2a", 0, 0, 0], ["Rb", "4c", 0.1758, 0.1466, 0.7871], ["Rb", "4c", 0.2034, 0.3501, 0.4114], ["Li", "4c", 0.0799, 0.5226, 0.5963], ["Li", "4c", 0.2077, 0.3151, 0.0458], ["Li", "4c", 0.2266, 0.6755, 0.7673], ["B", "2b", 0, 0.1541, 0.5], ["B", "4c", 0.0058, 0.8561, 0.4099], ["B", "4c", 0.0134, 0.7168, 0.7655], ["B", "4c", 0.048, 0.4195, 0.1646], ["B", "4c", 0.1471, 0.5635, 0.9269], ["B", "4c", 0.1573, 0.9113, 0.3168], ["O", "2b", 0, 0.3392, 0.5], ["O", "2b", 0, 0.7504, 0.5], ["O", "4c", 0.0457, 0.0479, 0.5894], ["O", "4c", 0.0498, 0.5354, 0.2453], ["O", "4c", 0.0629, 0.416, 0.9139], ["O", "4c", 0.0642, 0.7543, 0.6813], ["O", "4c", 0.0698, 0.8657, 0.225], ["O", "4c", 0.1184, 0.7156, 0.8587], ["O", "4c", 0.1306, 0.8768, 0.4061], ["O", "4c", 0.14, 0.3174, 0.1591], ["O", "4c", 0.2362, 0.4804, 0.6836], ["O", "4c", 0.2495, 0.0596, 0.0011]]}}, "measured": ["Measured at 153 K: a = 11.625 Å, b = 7.101 Å, c = 13.744 Å and β = 106.87° (Yang et al., Crystal Growth & Design, 2011; COD 4500907). The relaxed volume is 0.7% larger. In the measured cell, the relaxed fractional coordinates put every atom within 0.12 Å of its measured place."], "notes_on_the_results": {"notes": ["Relaxed Rb₅Li₆B₁₁O₂₂: space group C2, 44 atoms in the primitive cell, 12.42 Å³ per atom, 2.86 g/cm³", "Neighbours: Rb1 and Rb2 have 10 O at 2.80 to 3.56 Å and 2 Li at 3.19 to 3.41 Å [more O from 3.83 Å]. Rb3 has 10 O at 2.69 to 3.52 Å and 1 Li at 3.07 Å [1 more O at 3.77 Å]. Li1 has 4 O at 1.89 to 2.08 Å [LiO₄, with angles of 70 to 147°]. Li2 has 5 O at 1.94 to 2.19 Å. Li3 has 4 O at 1.84 to 2.03 Å [LiO₄, with angles of 72 to 133°]. B1, B4, B5 and B6 have 3 O at 1.33 to 1.43 Å. B2 and B3 have 4 O at 1.46 to 1.50 Å. O1, O10, O11 and O12 have 1 B at 1.33 to 1.35 Å, 2 Li at 1.84 to 2.03 Å and 2 Rb at 2.88 to 3.18 Å. O2 and O6 have 2 B at 1.46 to 1.48 Å (118 to 121° apart) and 2 Li at 1.98 to 2.08 Å. O3, O4 and O9 have 2 B at 1.39 to 1.49 Å (116 to 123° apart) and 2 Rb (1 at 2.69 to 2.80 and 1 at 3.32 to 3.34 Å). O5 has 2 B at 1.41 and 1.43 Å (120° apart), 1 Li at 2.19 Å and 2 Rb at 3.18 and 3.29 Å. O7 has 2 B at 1.40 and 1.46 Å (114° apart) and 3 Rb (1 at 3.13, 1 at 3.29 and 1 at 3.56 Å). O8 has 2 B at 1.39 and 1.50 Å (124° apart), 2 Li at 2.03 and 2.17 Å and 2 Rb at 3.42 and 3.43 Å. The shortest Li–B distance is 2.38 Å, Li–Li 2.63 Å and Rb–B 3.21 Å.", "Formation energy: −2.389 eV per atom, from bcc Rb (space group Im-3m), bcc Li (space group Im-3m), α-rhombohedral B (space group R-3m) and O₂ molecules.", "Magnetism: no moments survive from a start with parallel spins.", "Band gap (PBEsol): 4.39 eV, indirect, from a point near k = (0, 0.67, 0) to Γ. The least direct gap is 4.55 eV, at Γ. Here k is in the reciprocal axes of the conventional cell."]}, "run_times": {"this_calculation": ["The learned potential PET-MAD, first guess at the structure, which DFT may not use (44 atoms): 37 s on 4 vCPUs (Intel Xeon).", "VASP, PBEsol single point, 2 runs (44 atoms): 4.4 min (42 k-points) and 8.8 min (15 k-points, spin-polarised, light settings) on 32 vCPUs.", "The learned potential PET-OMat, finite-difference Hessian to precondition DFT's relaxation (44 atoms): 19 s on 4 vCPUs (AMD EPYC).", "VASP, PBEsol relaxation (44 atoms, 15 k-points, 5 steps): 6.8 min on 32 vCPUs (Intel Xeon).", "VASP, PBEsol single point with band energies (44 atoms, 24 k-points, bands at 68 k-points): 17 min on 32 vCPUs (AMD EPYC).", "Together these used 20 vCPU-hours."]}}